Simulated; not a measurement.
{"formula": "KLuS2", "space_group": "R-3m", "property": "spin–orbit splittings at the band edges", "method": {"name": "r²SCAN with spin–orbit coupling", "program": "dft", "known_error": "In our tests on 11 semiconductors with no atom heavier than tellurium, r²SCAN's split-off energies were typically 5% under the measured ones (in Carrier and Wei, arXiv:cond-mat/0403409), while its gaps are usually too narrow, and its spin splittings have had only one test against measurement (Sakano et al., arXiv:1205.3005)."}, "notes": ["The bands, and so the gap, were made self-consistent with spin–orbit coupling, with no atom moved.", "The crystal has an inversion, which with time reversal keeps every level twofold, so no band's spins are split.", "Coordinates of k are in the reciprocal axes of the conventional cell.", "The remaining notes are on the crystal's structure and ground state.", "The gap in r²SCAN is typically 20 to 30% too narrow, by our tests."], "values": {"r²SCAN_gap_without_the_coupling_eV": 2.7, "r²SCAN_gap_with_the_coupling_eV": 2.65, "valence_top_at": "Γ", "conduction_bottom_at": "zone-boundary point k = (0, 0.5, 1)", "valence_spin_splitting_meV": 0, "valence_spin_splitting_coefficient_α_eV_Å": 0, "conduction_spin_splitting_meV": 0, "conduction_spin_splitting_coefficient_α_eV_Å": 0}, "measured": ["Measured: optical gap 4.03 eV (at room temperature, by photoluminescence excitation, on Eu-doped single-crystalline platelets)."], "structure": {"cell": {"a": 3.952, "c": 21.904}, "sites": [["K", "3a", 0, 0, 0], ["Lu", "3b", 0, 0, 0.5], ["S", "6c", 0, 0, 0.2331]], "relaxed_in": "r²SCAN", "starting_structure": "a measured one from the Crystallography Open Database"}, "ground_state": {"method": "r²SCAN", "program": "dft", "energy_above_hull_meV_per_atom": 0, "magnetic_order": "none"}, "notes_on_the_results": {"notes": ["Without the coupling, neither edge is a threefold level that lies clear of the other bands, so no split-off energy is given."]}, "run_times": {"this_property": ["r²SCAN+SOC single point with band energies (4 atoms, 108 k-points, with a search for the band edges over many further k-points): 7 s on 16 vCPUs (AMD EPYC)."]}}